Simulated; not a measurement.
{"formula": "SrCaCu10", "space_group": "Pmmm", "property": "optical response and colour of a metal", "method": {"name": "r²SCAN", "program": "dft", "known_error": "In our tests on 21 metals, its reflectance near 633 nm missed the measured one by 4 percentage points in the median, but by 19 to 28 in copper, TiN and AuAl₂, and in an earlier test by 38 in VN."}, "notes": ["The spectrum is that of independent particles, without local fields or spin–orbit coupling. The free electrons' damping isn't calculated, but taken as 0.1 eV. The transitions between bands are smeared by 0.1 eV, and their lifetimes, which would smooth peaks and dips, are left out.", "A reflectance is a flat surface's at normal incidence, and the colour is that of its mirror reflection in daylight. They and ε are means over polarisations. The film is free-standing and has that mean ε, and the sunlight is AM1.5G. The sphere is far smaller than the wavelength, and a value for a range is a mean over photon energy.", "r²SCAN puts the filled d bands of Cu too high, so any transitions from them begin too low, in a true metal by some tenths of an eV.", "The lowest plasmon is taken as the first energy at which ε₁ rises through zero with an ε₂ under 2, or under 5 if that zero is sharp. The strongest peak of energy loss can lie far higher."], "structure": {"cell": {"a": 4, "b": 5.127, "c": 8.888}, "sites": [["Sr", "1a", 0, 0, 0], ["Ca", "1g", 0, 0.5, 0.5], ["Cu", "1d", 0.5, 0, 0.5], ["Cu", "1f", 0.5, 0.5, 0], ["Cu", "2q", 0, 0, 0.3389], ["Cu", "2r", 0, 0.5, 0.1735], ["Cu", "4v", 0.5, 0.2531, 0.2557]], "relaxed_in": "r²SCAN", "starting_structure": "a calculated one from the Alexandria database"}, "values": {"unscreened_plasma_energy_of_free_electrons_eV": 5.76, "least_unscreened_plasma_energy_over_polarisations_eV": 4.71, "polarisation_of_plasmon_and_onset": "along a", "lowest_plasmon_eV": 7.42, "interband_onset_eV": null, "reflectance_percent": {"450 nm": 55, "550 nm": 63, "633 nm": 65, "650 nm": 68}, "permittivity_at_633_nm": {"ε1": -8.4, "ε2": 9.5}, "interband_ε2": {"0.5 eV": 54, "0.75 eV": 26, "1 eV": 23, "1.25 eV": 20, "1.5 eV": 14, "2 eV": 9.6, "3 eV": 7.1, "5 eV": 4.6}, "plasmonic_quality_−ε1/ε2_at_633_nm": 0.88, "colour_CIELAB": {"L*": 83, "a*": 0, "b*": 6, "C*": 6}, "sunlight_absorbed_by_an_opaque_piece_percent": 28, "daylight_through_a_10_nm_film_percent": 38, "width_of_hyperbolic_range_eV": 0.0, "absorption_of_a_small_sphere_in_water_um2_per_um3": {"400 to 700 nm": 27, "700 to 1350 nm": 3.4}, "mean_interband_ε2_from_800_to_2500_nm": 25}, "ground_state": {"method": "r²SCAN", "program": "dft", "energy_above_hull_meV_per_atom": 0, "magnetic_order": "none"}, "notes_on_the_results": {"notes": ["The free electrons' plasma energy is 5.76 eV (7.3 along a, 4.7 along b and 4.9 along c). The plasmon is given for light polarised along a, where the crystal conducts best. With the transitions between bands, the lowest plasmon lies at 7.42 eV, where that polarisation's ε₁ rises through zero and ε₂, with the free electrons' part, is 1.6. By axis, the lowest plasmons are: 7.42 eV along a, none under 8 eV along b and none under 8 eV along c.", "For light polarised along a, the ε₂ of the transitions between bands is already over 1 at 0.3 eV, the lowest energy that is looked at, so no onset is given. A clear window, in which it stays under 1 just above the plasmon, is looked for only where the plasmon lies under 5 eV.", "At 633 nm, depending on the polarisation, it reflects 66% along a, 64% along b and 64% along c, a contrast of 2 points.", "The absorption of a small sphere of it in water has no strong, clear peak between 0.5 and 5 eV, but rises to 93 μm² per μm³ by 5 eV. The sphere's plasmon needs ε₁ near −3.5 and a small ε₂.", "From 7.43 eV to 8 eV, the highest that is looked at, ε₁ is negative for one polarisation and positive for another. But to count as hyperbolic it has to be larger in size than ε₂ in both, and no such range is 0.05 eV wide. Within that stretch it comes nearest at 7.93 eV, where ε is 0.29 + 1.5i along a, −0.40 + 2.1i along b and −0.30 + 2.1i along c."]}, "run_times": {"this_property": ["r²SCAN single point with independent-particle optics (12 atoms, 336 k-points, 168-point k-mesh for the optics, 174 bands, k·p interpolation between the k-points): 2.8 min on 4 vCPUs (AMD EPYC)."]}}